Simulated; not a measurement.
{"defect": "N in place of O", "place": "1.2 Å from the electrode's outer plane at interface 1", "stack": "amorphous SiO₂ between Ru(0001) electrodes with 1.1 more O per nm²", "series": ["N in place of O, in a stack of amorphous SiO₂ between Ru(0001) electrodes with 1.1 more O per nm², by its depth", "Impurities in place of O at interface 1, in a stack of amorphous SiO₂ between Ru(0001) electrodes with 1.1 more O per nm², by the element", "N in place of O at the interface, for amorphous SiO₂ between electrodes, by the electrode"], "model": "The clean cell has 185 atoms and an area of 95 Å², with sides of 9.8 and 9.8 Å. It repeats the electrode and the oxide with no vacuum, so it's a shorted capacitor with two interfaces, whose outer planes of metal are 21.1 Å apart. The electrode is 5 atomic planes of hcp Ru(0001). It has r²SCAN's lattice. The oxide has 1 O atom beyond its formula for each interface. The learned potential PET-MAD melted the oxide and cooled it over 19 ps to its bulk's density, with springs that kept the electrode whole, the silica fully bonded and the layers from mixing. r²SCAN took the lowest of 2 such stacks, tried 14 local disturbances on it (none of the last round lowered it by over 0.06 eV), and relaxed its atoms and period. A later switch of two bonds lowered it by 0.7 eV, and is included. It is one model, and a real interface has many structures. A barrier comes from a straight line through the oxide's inner potentials, extended towards the metal, though in a glass they can bend. ", "method": "Plane-wave PAW DFT, with waves that fade out about a cutoff of 510 eV and end at 561, a shifted 2×2×1 k-mesh and 0.2 eV of Gaussian smearing, extrapolated to none. The meta-GGA r²SCAN relaxed all the atoms. The screened hybrid HSE06, the meta-GGA LAK and the GGA PBEsol are single points on its structures. Each functional's last run had a search for lower electronic states, and a free spin unless a note says otherwise. A hybrid gives the oxide the widest gap of these, and is the least suited to the metal. The learned potential PET-MAD relaxed 28 starts at this site. r²SCAN relaxed 3 of the resulting forms. Before r²SCAN's lowest form was chosen, another learned potential relaxed 64 distortions of the best so far, which gave no new form to try. The lattice is the clean stack's. Every formation energy includes r²SCAN's step to a 4×4×1 mesh, which is −0.17 eV. The oxide's band edges are its bulk's in the same functional, lined up by the potential at its inner atoms. A glass's lie in the tails of its bands. The cell is neutral, so any charge on the defect comes from the electrodes, whose Fermi level sets it. Every value is for this cell's 10.5 × 10¹³ defects per cm², with no correction to a lone defect. Inside the oxide that density favours smaller charges, lowers a positive defect's levels and raises a negative one's. No value has vibrations or temperature.", "known_errors": "Against 10 measured barriers for electrons, in stacks with stoichiometric interfaces, HSE06 was 1.34 eV off on average (42% of their size), mostly too low. That failed our check, as it did no better between like cases than predicting no change. Against 8 measured barriers for electrons, in stacks with oxidised interfaces, HSE06 was 0.80 eV off on average (25% of their size), mostly too low. That failed our check, as it did no better between like cases than predicting no change. A defect's shift of the barrier had the measured sign in 9 of 9 cases in HSE06, as a median over sites, though 7 of those medians were under 0.1 eV. No formation energy or size of a shift was checked. Where this model's barriers differ from a real gate's, a defect inside the oxide can take another charge there, and its energy differs by about its charge times that. In r²SCAN, doubling the cell's area (at one k-point) lowered the formation energies of charged defects inside the oxide by 0.07 to 0.21 eV in HfO₂ (four cases, averaging 3.5% of their mean size) and by 0.4 to 0.5 eV in SiO₂ (three, 23%). It moved two in amorphous Al₂O₃ by −0.1 and +0.7 eV, the second of which had rebuilt the small cell's glass, and two at an interface by up to 0.06 eV. A harder search, from other random starts, agreed within 0.02 eV in 22 of 23 sampled cases, and lowered one O vacancy in a glass by 1.4 eV (23%). Both used only PET-MAD. Further starts from another learned potential lowered 5 of 50 cases by over 0.1 eV, by a median of 0.4 eV (19%) and up to 4.8, and the method says whether this case had those. No search annealed, so a lower form can still be missed, above all in a glass.", "notes": ["With a free spin HSE06 makes a false magnet of this electrode (0.32 μB on its average atom), so its values here have no spin."], "conventions": "A formation energy exchanges atoms with N₂ molecules and O₂ molecules. Edges and peaks count from the Fermi level, and the near atoms' places from the defect, with z rising through the oxide from interface 1 to 2. The barrier runs from the Fermi level to the oxide's conduction edge. The bands' shift fades towards a far electrode because the two are shorted. The barrier's shift follows that of the bands back to the nearer interface, and a positive one raises the electrode's effective work function. A peak is one in the density of Kohn–Sham states on the oxide's atoms near the defect, between −5 and +2.8 eV, and isn't a charge transition level. An orbital of both spins that lay wholly on those atoms would count as two states.", "the_site_in_the_clean_stack_in_r²SCAN": [{"atom": "O181", "bonds_angstrom": ["Si 1.61", "Ru 1.99"], "bader_charge": -1.39}], "electron_barrier_of_the_clean_interface_eV": {"HSE06": 3.34, "LAK": 2.76, "r²SCAN": 3.07, "PBEsol": 2.79}, "agreement_of_the_functionals": {"formation_energy": "the same sign in all, with a spread of 0.34 eV, or 17% of its mean size", "shift_of_the_barrier": "the same sign in all, with a spread of 0.03 eV, or 14% of its mean size"}, "relaxed_structure": {"r²SCAN": {"bonds_angstrom": {"N186": {"Si127": 1.74, "Ru71": 1.96, "Ru74": 2.03, "Ru70": 2.08}}, "new_bonds_between_host_atoms_angstrom": {"Ru73–O165": 2.17}, "broken_bonds_angstrom": {"Ru74–O165": 3.28}, "largest_move_of_a_host_atom_angstrom": {"within 5 Å": 1.13, "beyond": 0.31}, "near_atoms_angstrom": {"N186": [0.0, 0.0, 0.0], "Si127": [0.21, 1.0, 1.41], "Ru71": [0.42, -1.57, -1.1], "Ru74": [-1.6, 0.51, -1.14], "Ru70": [1.22, 1.26, -1.13], "O165": [0.32, 2.46, 0.68], "O184": [-1.04, 0.76, 2.41], "O139": [1.62, 0.65, 2.15], "Ru57": [0.01, 0.07, -3.29], "Ru75": [-2.29, -2.14, -1.19], "Ru73": [-0.73, 3.1, -1.11], "Ru67": [3.06, -0.81, -1.19], "Ru58": [-0.73, -2.51, -3.21], "Ru54": [1.87, -1.87, -3.22], "Ru72": [-0.37, -3.99, -1.18], "Ru46": [-2.61, -0.58, -3.23], "Ru68": [2.27, -3.35, -1.17]}}}, "other_minima_without_the_electronic_search": {"r²SCAN": [{"eV_higher": 0.54, "bonded_to": "three Ru and one Si"}]}, "electrons": {"HSE06": {"oxide_edges_nearest_the_defect_in_the_clean_stack_eV": {"valence": -4.13, "conduction": 3.34}, "those_edges_as_the_layer_of_defects_shifts_them_eV": {"valence": -4.29, "conduction": 3.18}, "peaks_that_it_adds_in_that_gap": [{"eV": 2.58, "state": "empty", "states_on_the_near_atoms": 0.4, "mostly_on": ["N186"]}], "bader_electrons_gained_by_the_electrode": -0.17, "bader_charges": {"N186": -1.49, "Si127": 3.28, "Ru71": 0.23, "Ru74": 0.19, "Ru70": 0.28}, "their_changes_from_the_clean_stack": {"Si127": -0.03, "Ru71": -0.04, "Ru74": 0.06, "Ru70": 0.11}, "shift_of_the_oxide's_bands_eV_by_distance_from_that_interface": {"6 Å": -0.17, "8 Å": -0.14, "11 Å": -0.1, "14 Å": -0.05, "17 Å": -0.02}}, "LAK": {"oxide_edges_nearest_the_defect_in_the_clean_stack_eV": {"valence": -3.46, "conduction": 2.76}, "those_edges_as_the_layer_of_defects_shifts_them_eV": {"valence": -3.63, "conduction": 2.59}, "peaks_that_it_adds_in_that_gap": "none found", "bader_electrons_gained_by_the_electrode": -0.21, "bader_charges": {"N186": -1.57, "Si127": 3.34, "Ru71": 0.25, "Ru74": 0.2, "Ru70": 0.29}, "their_changes_from_the_clean_stack": {"Si127": -0.03, "Ru71": -0.05, "Ru74": 0.07, "Ru70": 0.11}, "spin_on_the_near_atoms_muB": 0.0, "shift_of_the_oxide's_bands_eV_by_distance_from_that_interface": {"6 Å": -0.18, "8 Å": -0.15, "11 Å": -0.1, "14 Å": -0.06, "17 Å": -0.02}}, "r²SCAN": {"oxide_edges_nearest_the_defect_in_the_clean_stack_eV": {"valence": -3.29, "conduction": 3.07}, "those_edges_as_the_layer_of_defects_shifts_them_eV": {"valence": -3.45, "conduction": 2.91}, "peaks_that_it_adds_in_that_gap": [{"eV": 1.92, "state": "empty", "states_on_the_near_atoms": 0.4, "mostly_on": ["N186"]}], "bader_electrons_gained_by_the_electrode": -0.17, "bader_charges": {"N186": -1.5, "Si127": 3.3, "Ru71": 0.24, "Ru74": 0.2, "Ru70": 0.28}, "their_changes_from_the_clean_stack": {"Si127": -0.03, "Ru71": -0.04, "Ru74": 0.06, "Ru70": 0.11}, "spin_on_the_near_atoms_muB": 0.0, "shift_of_the_oxide's_bands_eV_by_distance_from_that_interface": {"6 Å": -0.16, "8 Å": -0.14, "11 Å": -0.09, "14 Å": -0.05, "17 Å": -0.02}}, "PBEsol": {"oxide_edges_nearest_the_defect_in_the_clean_stack_eV": {"valence": -2.84, "conduction": 2.79}, "those_edges_as_the_layer_of_defects_shifts_them_eV": {"valence": -2.98, "conduction": 2.65}, "peaks_that_it_adds_in_that_gap": "none found", "bader_electrons_gained_by_the_electrode": -0.17, "bader_charges": {"N186": -1.42, "Si127": 3.2, "Ru71": 0.23, "Ru74": 0.19, "Ru70": 0.27}, "their_changes_from_the_clean_stack": {"Si127": -0.04, "Ru71": -0.04, "Ru74": 0.05, "Ru70": 0.1}, "spin_on_the_near_atoms_muB": 0.0, "shift_of_the_oxide's_bands_eV_by_distance_from_that_interface": {"6 Å": -0.15, "8 Å": -0.12, "11 Å": -0.09, "14 Å": -0.04, "17 Å": -0.01}}}, "run_times": ["search of the defect's forms with the learned potential PET-MAD (185 atoms): 288 s on 16 vCPUs (AMD EPYC).", "relaxation with r²SCAN, 5 runs (185 atoms): 163 to 253 s each on 16 vCPUs (AMD EPYC, Intel Xeon).", "single point with r²SCAN, 4 runs (185 atoms): 195 to 754 s each on 16 vCPUs (AMD EPYC).", "relaxations with a learned potential, and not DFT (185 atoms): 11 s on one shared H100.", "single point with HSE06, 2 runs (185 atoms): 44 to 1,002 s each on one H200.", "single point with HSE06 (185 atoms): 47 s on one H100.", "single point with LAK, 2 runs (185 atoms): 747 to 1,314 s each on 16 vCPUs (AMD EPYC).", "single point with PBEsol, 2 runs (185 atoms): 274 to 449 s each on 16 vCPUs (AMD EPYC)."]}